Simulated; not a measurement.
{"formula": "Sr3GaN3", "space_group": "R3m", "property": "Bader charges", "method": {"name": "r²SCAN, with Bader's analysis of the density", "program": "our DFT code", "known_error": "In our tests on over 100 crystals, our DFT code's and VASP's mean charges of an element differed by 0.01 e in the median, and by about 0.3 e at most, in perchlorates, where our DFT code's match a calculation with all the electrons."}, "notes": ["A Bader charge is not an oxidation state: in a salt it's usually smaller, and in an alloy it also counts how the atoms share the space.", "Our own script averages the atoms' charges, and gives any maximum of the density on a bond between two like atoms of a non-metal or metalloid to those atoms.", "The remaining notes are on the crystal's structure and ground state.", "The gap in r²SCAN is typically 20 to 30% too narrow, by our tests."], "values": {"mean_charges_e": {"Sr": 1.42, "Ga": 1.27, "N": -1.84}, "mean_basin_volumes_Å3": {"Sr": 19.6, "Ga": 15.0, "N": 21.8}}, "structure": {"cell": {"a": 10.943, "c": 4.022}, "sites": [["Sr", "9b", 0.1518, 0.8482, 0], ["Ga", "3a", 0, 0, 0.8005], ["N", "9b", 0.2331, 0.7669, 0.5151]], "relaxed_in": "r²SCAN", "starting_structure": "a calculated one from the Alexandria database"}, "ground_state": {"method": "r²SCAN", "program": "our DFT code", "energy_above_hull_meV_per_atom": 112, "magnetic_order": "none"}, "notes_on_the_results": {"notes": ["The remaining notes are on the crystal's structure and ground state.", "The crystal lies 112 meV per atom above another structure of this formula, a measured one (COD 4313275) in space group P6_3/m."]}, "run_times": {"this_property": ["Our DFT code, r²SCAN single point with Bader charges (7 atoms, 320 k-points): 16 s on 4 vCPUs (Intel Xeon)."]}}